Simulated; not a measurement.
{"formula": "Cs2NaTlAs2", "space_group": "Ibam", "property": "electric field gradients and quadrupole couplings", "method": {"name": "r²SCAN+rVV10", "program": "dft", "known_error": "In our tests on 74 crystals, 83 quadrupole couplings of various elements lay typically 10% from the measured ones, and within 25% four times in five, though small ones can be far off."}, "notes": ["The gradients are for atoms at rest. Vzz is the tensor's principal value of largest size. A coupling is the size of eQVzz/h, for the isotope's tabulated quadrupole moment Q (Stone, IAEA, INDC(NDS)-0833, 2021).", "Spin–orbit coupling is left out, which can move the gradients at and beside Tl. In our tests it moved some heavy elements' by next to nothing, and Bi's in Bi₂Se₃ by over half.", "We haven't compared a gradient at Tl with measurement, so the known error doesn't cover it.", "The remaining notes are on the crystal's structure and ground state.", "Without spin–orbit coupling, a narrow gap in r²SCAN+rVV10 of a compound of Sb, Te, Hg or Tl can be too wide as well as too narrow."], "values": {"sites": {"Cs": {"Vzz_1e21_V_per_m2": -4.12, "asymmetry": 0.23, "isotope": "133Cs", "quadrupole_coupling_size_MHz": 0.342, "highest_NQR_line_MHz": 0.073}, "Na": {"Vzz_1e21_V_per_m2": 0.8, "asymmetry": 0.2, "isotope": "23Na", "quadrupole_coupling_size_MHz": 2.02, "highest_NQR_line_MHz": 1.02}, "Tl": {"Vzz_1e21_V_per_m2": 3.19, "asymmetry": 0.74}, "As": {"Vzz_1e21_V_per_m2": -18.8, "asymmetry": 0.0, "Vzz_axis": "at 88° to its shortest bond (to Tl)", "isotope": "75As", "quadrupole_coupling_size_MHz": 142, "highest_NQR_line_MHz": 70.8}}}, "structure": {"cell": {"a": 6.972, "b": 16.516, "c": 6.986}, "sites": [["Cs", "8j", 0.2372, 0.1743, 0], ["Na", "4a", 0, 0, 0.25], ["Tl", "4b", 0.5, 0, 0.25], ["As", "8j", 0.2233, 0.4066, 0]], "relaxed_in": "r²SCAN+rVV10", "starting_structure": "a calculated one from the Open Quantum Materials Database"}, "ground_state": {"method": "r²SCAN+rVV10", "program": "dft", "energy_above_hull_meV_per_atom": 0, "magnetic_order": "none"}, "notes_on_the_results": {"notes": ["Among the atoms of As, Vzz lies along 2 different directions.", "By Löwdin's projections, As's p orbital along the axis of Vzz holds 1.53 electrons, and the two across it 1.19 each on average. These counts move charge from anions to cations, so they compare only between sites with like neighbours, and to about 0.03 electron. In our tests such counts followed large changes of a gradient, but not always those of about 10%."]}, "run_times": {"this_property": ["r²SCAN+rVV10 single point with electric field gradients (12 atoms, 120 k-points): 36 s on 4 vCPUs (Intel Xeon).", "r²SCAN+rVV10 single point (12 atoms, 120 k-points): 57 s on 4 vCPUs (Intel Xeon).", "Together these used 6.2 vCPU-minutes."]}}